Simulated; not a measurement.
{"formula": "In3AlAs4", "space_group": "P-43m", "property": "point defect", "of": {"defect": "Si on Al's site"}, "method": {"name": "HSE06 supercell at one k-point, with the atoms relaxed from where r²SCAN+rVV10 left them after a search in PBEsol, and corrected for its size, with r²SCAN+rVV10's changes of energy in a larger supercell of 96 atoms", "program": "VASP 6.6.1, with our DFT code for the band gap and the permittivities, and pydefect 0.10.1 for the correction", "known_error": "Twenty donors' levels were 0.13 eV from measured ones on average, but the eight deeper than 0.1 eV were 0.3 off and the worst 1.2; those tests had no larger supercell and no relaxation in the hybrid."}, "notes": ["Charges from +1 to −3 were calculated, in a supercell of 48 atoms whose images lie 10.3 Å apart. There, at one mean-value k-point, away from Γ, VASP relaxed 18 defect structures with PBEsol, and then, with r²SCAN+rVV10, the best at each charge that the defect held. A relaxation stops, often at its first step in the second functional, once it is predicted to gain under 4 meV more in the first or 8 meV in the second, and that gain is counted. One that runs out of steps may have up to 50 meV left. The size correction (after Kumagai and Oba) uses a static permittivity of 13.6.", "A DX centre isn't ruled out, since the search has missed that deep state of charge −1 in other such donors. Only the nearest neighbours are listed, so longer bonds may be left out.", "A shallow level's depth isn't the hybrid's own, since the model takes its mass and permittivity from the study in r²SCAN."], "caution": "The crystal's structure or ground state is in some doubt; see the notes after the results.", "values": {"host_band_gap_eV": 1.03, "stable_charges": [1, 0], "further_charges_may_be_stable": true, "transition_levels": [{"charges": "+1/0", "above_valence_band_eV": 1.03, "below_conduction_band_eV": 0.0, "kind": "shallow donor"}]}, "structure": {"cell": {"a": 5.972}, "sites": [["In", "3c", 0, 0.5, 0.5], ["Al", "1a", 0, 0, 0], ["As", "4e", 0.2391, 0.2391, 0.2391]], "relaxed_in": "r²SCAN+rVV10", "starting_structure": "an ordered model of a disordered alloy, made by putting other elements into a structure from the Materials Project or the Crystallography Open Database and relaxing it with the learned potential PET-OMat"}, "ground_state": {"method": "r²SCAN+rVV10", "program": "our DFT code", "energy_above_hull_meV_per_atom": 8, "magnetic_order": "none"}, "notes_on_the_results": {"notes": ["VASP then relaxed the perfect cell and five of the defect's structures in HSE06, on the same lattice but without dispersion forces. The perfect cell's atoms hardly moved. The valence-band top is the perfect cell's highest level, moved by r²SCAN's step from its k-point to the true top, and the gap of 1.0 eV is HSE06's by our DFT code.", "With r²SCAN+rVV10, VASP also relaxed the states that are stable or nearly so in a larger supercell, of 96 atoms whose images lie 14.6 Å apart, and corrected them likewise. That changed their energies by 0.00 eV at +1. HSE06 wasn't run in that cell, and its energies at those charges are given the same changes.", "As the Fermi level rises through the gap, the defect's charge goes from +1 to 0. (+1/0) is shallow: no deeper state of its electron was found, and a hydrogen-like model with a calculated band mass of 0.076 free-electron masses binds it by under 0.01 eV. No negative state was found to be stable in the gap.", "Counting from the valence-band top, the study from r²SCAN+rVV10's energies, in the same gap, has (+1/0) shallow, under 0.01 eV from the conduction-band bottom by a hydrogen-like model.", "At a charge of +1, it has 4 As at 2.41 Å, where Al had 4 As at 2.47 Å.", "The defect's own relaxation in HSE06 gained 0.00 eV at +1, 0.01 eV at 0, 0.01 eV at −1, 0.01 eV at −2 and 0.03 eV at −3.", "The remaining notes are on the crystal's structure and ground state.", "At its size, the gap in r²SCAN+rVV10 is typically 20 to 40% too narrow, by our tests, and can be under half the real one."]}, "run_times": {"this_property": ["Our DFT code, r²SCAN single point, 2 runs (8 atoms): 5 s (54 k-points) and 7 s (256 k-points) on 4 vCPUs (AMD EPYC).", "Our DFT code, r²SCAN single point with band energies, 3 runs (8 atoms): from 3 s (5×5×5 k-mesh, bands at 4 k-points) to 12 s (108 k-points, bands at 51 k-points) on 4 vCPUs (AMD EPYC), summing to 20 s.", "Our DFT code, HSE06 single point (8 atoms, 5×5×5 k-mesh): 27 s on 16 vCPUs (AMD EPYC).", "Our DFT code, r²SCAN DFPT Γ-point phonons, permittivity and Born charges with their ground state (8 atoms, 256 k-points, 256-point k-mesh for the density and further k-points of its own for the field's response): 51 s on 16 vCPUs (AMD EPYC).", "pydefect, finite-size charge corrections, 24 runs: 1 to 3 s each on 4 vCPUs (AMD EPYC), summing to 48 s.", "Its runs, timed or not, include those on the perfect crystal, and the semilocal search for the defect's structures."]}}